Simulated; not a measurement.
{"material": "amorphous B₃₈C₃₁N₂₀H₁₁ at 3.148 g/cm³", "nominal_atomic_percent": {"B": 38.0, "C": 31.0, "H": 11.0, "N": 20.0}, "how_its_cells_were_made": "Learned potentials (NEPs) cooled 6 melts of about 109 atoms (starting temperature 4000 K) at 35 to 140 K/ps, at the stated density. Of several coolings of each, the amorphous one of lowest energy was annealed by the learned potential PET-MAD. The amorphous ones were 6 from NEP89. VASP, in r²SCAN+rVV10 without spin, then relaxed each glass's atoms at 0 K. Springs hindered gas molecules from forming while it was hot. The density is an input. So fast a quench leaves far more dangling bonds than a real film has, and the composition may really crystallise or unmix.", "cell": "Number 5 of 6. One cell's values scatter about the glass's.", "atoms_in_the_cell": {"B": 41, "C": 34, "H": 12, "N": 21}, "structure": {"method": "A learned potential's quench, last relaxed in r²SCAN+rVV10 by our DFT code.", "cubic_cell_side_angstrom": 8.484, "positions_angstrom": {"B": [[1.91, 1.55, 2.01], [3.92, 1.44, 0.45], [8.28, 0.73, 6.51], [2.25, 8.43, 0.14], [3.14, 4.51, 4.06], [8.31, 6.62, 2.97], [6.03, 1.15, 7.6], [6.97, 1.88, 1.39], [3.39, 3.63, 0.37], [7.98, 4.14, 2.79], [0.17, 1.03, 3.67], [2.4, 7.49, 6.47], [5.87, 1.14, 3.79], [5.12, 2.52, 4.64], [1.37, 3.13, 3.59], [4.86, 7.35, 8.47], [1.83, 1.8, 7.76], [8.33, 7.26, 8.43], [3.58, 0.63, 6.63], [0.41, 5.0, 1.12], [4.22, 2.86, 7.6], [6.76, 7.87, 6.74], [5.14, 3.76, 6.45], [0.95, 5.4, 7.21], [2.74, 6.13, 0.47], [0.81, 5.02, 4.85], [0.96, 7.93, 2.23], [6.19, 4.8, 3.22], [0.19, 7.2, 5.52], [4.84, 6.45, 6.63], [5.77, 3.47, 8.09], [7.09, 5.45, 6.01], [3.57, 2.05, 2.7], [6.21, 7.03, 4.51], [4.19, 8.29, 5.02], [4.12, 4.55, 1.73], [6.59, 1.71, 5.17], [1.92, 0.43, 4.58], [5.02, 5.68, 8.25], [6.35, 5.29, 1.25], [3.51, 8.33, 2.01]], "C": [[5.79, 6.72, 1.13], [4.61, 4.91, 4.6], [2.79, 4.58, 2.52], [7.52, 2.93, 5.37], [2.21, 6.63, 4.17], [1.94, 4.15, 6.79], [1.67, 3.24, 5.69], [8.0, 8.29, 2.88], [5.73, 3.94, 4.46], [0.24, 3.46, 0.78], [0.45, 2.46, 5.81], [6.89, 7.7, 0.7], [2.66, 3.12, 7.54], [2.26, 5.4, 4.9], [1.84, 5.56, 1.81], [8.03, 2.94, 8.03], [5.33, 8.25, 4.12], [7.57, 5.46, 2.2], [0.36, 1.97, 7.3], [1.44, 6.53, 2.86], [6.58, 4.04, 5.74], [4.51, 1.35, 7.58], [2.82, 5.23, 6.29], [0.67, 2.11, 2.7], [2.28, 0.25, 2.88], [3.1, 3.29, 1.89], [0.56, 1.12, 5.11], [4.3, 5.06, 6.11], [7.72, 7.29, 4.19], [2.59, 3.1, 4.55], [8.06, 2.82, 1.98], [3.64, 2.09, 4.28], [7.03, 0.27, 1.79], [5.86, 1.22, 2.23]], "H": [[4.73, 6.33, 3.16], [4.81, 7.97, 3.18], [1.25, 3.12, 0.72], [7.63, 5.38, 8.14], [4.91, 2.52, 5.89], [3.23, 6.98, 3.95], [5.77, 3.31, 1.93], [5.33, 7.11, 2.01], [7.09, 1.15, 4.11], [0.4, 0.47, 0.64], [7.71, 3.12, 4.33], [7.81, 3.74, 7.36]], "N": [[3.29, 0.92, 5.07], [2.4, 1.34, 0.62], [0.08, 5.77, 8.36], [8.24, 7.78, 6.94], [0.5, 4.25, 3.75], [6.21, 6.65, 6.07], [6.07, 8.2, 8.09], [2.24, 6.25, 7.3], [3.92, 7.54, 6.17], [6.68, 2.33, 8.42], [1.65, 7.54, 5.14], [3.43, 7.53, 0.71], [6.18, 4.82, 8.29], [3.81, 5.12, 0.39], [2.26, 0.3, 7.2], [5.49, 4.29, 2.03], [0.05, 5.68, 5.89], [4.44, 1.1, 1.81], [5.37, 5.93, 3.82], [0.9, 8.05, 0.71], [6.71, 0.82, 6.28]]}}, "density": {"method": "It's an input.", "g_per_cm3": 3.15}, "pressure": {"method": "The static pressure at that density, in r²SCAN+rVV10 by our DFT code.", "known_error": "It was within 1.5 GPa of VASP's in 19 films. It depends on the quench, and isn't a prediction of a deposited film's stress.", "caution": "Some of these results are doubtful; see the notes after them.", "gpa": 36.2, "notes_on_the_results": {"caution": ["At this density the quenched network is strongly compressed, so the values below aren't those of a film that is free of stress."]}}, "thermal_conductivity": {"method": "Calculated by the harmonic theory of Allen and Feldman, in r²SCAN+rVV10 without spin, by our plane-wave PAW DFT code. That relaxed the cell's atoms again at its volume, to 0.003 eV/Å, and found its force constants by perturbation theory, at 500 eV and the k-point (¼, ¼, ¼). They were interpolated to 4×4×4 wavevectors, with the long-ranged forces of the Born charges. A mode's diffusivity sums its couplings to the others by the heat flux, and we gave that sum's delta function a Gaussian's standard deviation of 2.8 meV, which is four spacings of the lower half of the modes. The modes have Bose–Einstein statistics, and the structure is frozen at every temperature. Anharmonicity, the long free paths of sound waves, any electrons' heat and a film's interfaces are left out.", "known_error": "It failed its check, and can read far too low. For 17 films of silicon nitride, silicon and carbon at room temperature, it gave a median 0.7 of the measured value, and 0.4 to 1.0 for eight in ten. It told them apart no better than one constant does. Hydrogenated silicon came out at a third of the measured value, and a bulk diamond-like carbon at under a tenth. Three carbon films read 0.8 to 1.5 at room temperature, and 0.4 to 0.9 at 100 K.", "cautions": ["Some of these results are doubtful; see the notes after them."], "at_300_k_w_per_m_k": 2.24, "along_x_y_and_z_at_300_k_w_per_m_k": [2.32, 2.33, 2.08], "by_temperature_w_per_m_k": {"100 K": 0.507, "150 K": 0.986, "200 K": 1.46, "250 K": 1.88, "300 K": 2.24, "400 K": 2.77, "500 K": 3.12, "600 K": 3.36}, "notes_on_the_results": {"cautions": ["In this cell, halving or doubling the Gaussian changes the value at 300 K by 18%.", "In this cell, halving or doubling the Gaussian changes the value at 100 K by 51%."]}}, "dielectric_response": {"method": "Perturbation theory in r²SCAN+rVV10 by our DFT code, on a shifted 2×2×2 mesh, with the ions' part from the harmonic modes at Γ. One soft mode can dominate that part in a cell.", "known_error": "These weren't checked against measurements, and defect levels in a quenched cell's gap can inflate them. In 16 cells the electronic constant was a median 7% above that of a method in VASP, and the static one 11%. In this cell, the program warned that the k-points may be too few for this response.", "electronic_dielectric_constant": 11.5, "static_dielectric_constant": 17.6, "mean_born_charges_e": {"B": 1.45, "C": -0.5, "H": 0.07, "N": -2.05}}, "run_times": ["r²SCAN+rVV10 relaxation, perturbation theory with a field and Allen–Feldman sums in our DFT code (108 atoms): 367 s on 16 vCPUs (AMD EPYC)."]}